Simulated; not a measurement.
{"formula": "La3ScO6", "space_group": "R-3", "property": "band gap under pressure", "method": {"name": "r²SCAN, from cells of slightly less and more volume with the shape and atoms relaxed, at 0 K", "program": "dft", "known_error": "In our tests of r²SCAN on nine mostly stiff crystals without moments, the gap's dE/d ln V was on average 1.0 eV from the measured one and its dE/dP 7 meV per GPa, though a soft crystal's error per GPa can be many times that."}, "notes": ["The remaining notes are on the crystal's structure and ground state.", "The gap in r²SCAN is typically 20 to 30% too narrow, by our tests."], "caution": "The crystal's structure or ground state is in some doubt; see the notes after the results.", "structure": {"cell": {"a": 10.007, "c": 11.429}, "sites": [["La", "18f", 0.0406, 0.2668, 0.2045], ["Sc", "3a", 0, 0, 0], ["Sc", "3b", 0, 0, 0.5], ["O", "18f", 0.0272, 0.1815, 0.8865], ["O", "18f", 0.0308, 0.2025, 0.4056]], "relaxed_in": "r²SCAN", "starting_structure": "a calculated one from the Materials Project"}, "values": {"gap_slope_with_pressure_meV_per_GPa": 24.1, "gap_slope_with_log_volume_eV": -3.09, "least_direct_gap_slope_with_log_volume_eV": -3.09, "hydrostatic_bulk_modulus_GPa": 129}, "ground_state": {"method": "r²SCAN", "program": "dft", "energy_above_hull_meV_per_atom": 44, "band_gap_eV": 4.52, "magnetic_order": "none"}, "notes_on_the_results": {"notes": ["With 2% less and more volume (steps of 0.02 in ln V), and the shape and atoms relaxed, the pressure changes by +2.67 and −2.47 GPa, which is a bulk modulus of 129 GPa. Each 1% of volume changes a by 0.25% and c by 0.50%.", "The r²SCAN gap changes by +63 meV when squeezed and by −61 meV when stretched, so dE/d ln V is −3.09 eV and dE/dP is 24.1 meV per GPa.", "The gap stays direct, so the least direct gap has nearly the same slope.", "The remaining notes are on the crystal's structure and ground state.", "Learned potentials relaxed some other structures of this formula and put them higher, and DFT didn't calculate them, so one may still be lower."]}, "run_times": {"this_property": ["r²SCAN relaxation in a fixed cell, 7 runs (20 atoms, 128 k-points): from 9 s (1 step) to 23 s (3 steps) on 16 vCPUs, summing to 1.8 min.", "r²SCAN single point with band energies, 3 runs (20 atoms, 32 k-points, bands at 28 k-points): 7 to 8 s each on 16 vCPUs (AMD EPYC), summing to 23 s.", "Together these used 35 vCPU-minutes."]}}